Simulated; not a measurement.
{"formula": "AmTaO2N", "space_group": "Ama2", "property": "altermagnetism and spin splitting", "method": {"name": "r²SCAN", "program": "The DFT code and BoltzTraP2 26.3.1", "known_error": "Its classing of a given order agreed with a second analysis for all 137 antiferromagnets in our tests, and r²SCAN overstated the largest splitting by 40% in the one metal that we set against photoemission (Yang et al., arXiv:2405.12575)."}, "notes": ["These values belong to the calculated collinear order, which may well not be the real one, and another order would have others.", "The remaining notes are on the crystal's structure and ground state.", "Nearly all the compounds of Am from which the hull is built are copies of like elements' compounds, so a missing competing phase is likelier than usual.", "A partly filled 5f shell has several states in r²SCAN, and a calculation can end in one that is up to 0.1 eV per atom above the lowest, with another gap and another ranking of the magnetic orders. In our tests, r²SCAN's volumes for metals with moments on americium ran from 4 to 15% too large. In our tests against measurement, r²SCAN bound trivalent americium too weakly, by about 0.8 eV for each Am atom, and tetravalent by 0.4. So it can make americium divalent where it really isn't.", "The moments on americium are the spins alone, without the orbital moment. In trivalent americium, the usual kind, the orbital moment cancels the spin, so americium may really have no moment.", "DFT can miss strong correlation in the 5f bands of americium, so the real states at the Fermi level may be quite different.", "Without a U, r²SCAN can turn an insulating oxide or halide with moments into a metal.", "r²SCAN can give a metal moments that are too large, or that the real one lacks, and can choose the wrong order."], "caution": "The crystal's structure or ground state is in some doubt; see the notes after the results.", "structure": {"cell": {"a": 7.979, "b": 8.186, "c": 7.892}, "sites": [["Am", "4b", 0.25, 0.0023, 0.0075], ["Am", "4b", 0.25, 0.0052, 0.5], ["Ta", "8c", 0.0086, 0.2567, 0.755], ["O", "4a", 0, 0, 0.771], ["O", "4b", 0.25, 0.2585, 0.3138], ["O", "8c", 0.0549, 0.2589, 0.0091], ["N", "4a", 0, 0, 0.2511], ["N", "4b", 0.25, 0.2446, 0.7056]], "relaxed_in": "r²SCAN", "starting_structure": "a guess, made by putting other elements into another crystal's structure, with its cell estimated from like compounds, by learned potentials and a fit to DFT's volumes"}, "values": {"is_altermagnet": true, "largest_spin_moment_within_a_sphere_μB": 6.09, "wave_type": "d", "mean_splitting_in_the_top_1_eV_of_filled_states_eV": 0.009, "mean_splitting_in_the_bottom_1_eV_of_empty_states_eV": 0.023, "largest_splitting_in_those_filled_states_eV": 0.115, "largest_spin_polarisation_of_a_current_percent": 16, "is_clearly_below_other_sorts_of_order": null, "best_other_order_less_best_altermagnet_meV_per_magnetic_atom": 7.4}, "ground_state": {"method": "r²SCAN", "program": "dft", "energy_above_hull_meV_per_atom": 13, "magnetic_order": "antiferromagnetic"}, "notes_on_the_results": {"notes": ["In the calculated order, spins are opposed in all of the Am1–Am2 pairs at 3.89 Å and in all of the Am1–Am1 pairs at 3.99 Å. An element's sites are numbered as they come in the structure. The real crystal's pattern can be another.", "It is an altermagnet, of d-wave type. No translation or inversion takes one spin's atoms to the other's, but a twofold rotation does. So the two spins' bands are split, with a sign that changes across two surfaces through Γ. Of the orders that were searched, the best that isn't an altermagnet lies 7.4 meV per Am higher. That compares the best order of each sort on the structure and k-points of the search's rougher runs, and so leaves out what each gains by relaxing. An order that alternates from cell to cell is no altermagnet. For each of the 5 distinct ways to double the cell, the one that is most like this order was also run, with no atom moved from this order's own relaxed structure. The lowest of those, which alternates across the (100) planes, lies 8.6 meV per Am higher. The energy that is given for the best other order counts the lowest of the doubled cells too.", "The splittings leave out spin–orbit coupling, and are between each band and the same band of the other spin at its k-point. A mean splitting is over a mesh of 251 k-points that is skewed to keep off the planes where symmetry allows no splitting. The largest splitting found in the top 1 eV of the filled states is 0.12 eV, between −0.17 and −0.05 eV from the Fermi level, at the zone-boundary point k = (0.5, 0.5, 0.5). Bands are paired in order of energy, which understates a splitting where they cross. By BoltzTraP2, at 300 K and with one relaxation time for both spins, a current is polarised by up to 16%, one way roughly along [0 2 3] and the other way roughly along [0 2 −3]. Here k is in the reciprocal axes of the conventional cell.", "The remaining notes are on the crystal's structure and ground state.", "Spin–orbit coupling takes the ground state's density of states at the Fermi level from 0.12 to 0.50 per eV per atom. So large a change may come from a sharp peak, and is then unreliable."]}, "run_times": {"this_property": ["r²SCAN single point with band energies (20 atoms, 392 k-points, bands at 125 k-points, spin-polarised): 4.9 min on 16 vCPUs (Intel Xeon).", "BoltzTraP2, band interpolation and Boltzmann transport for one spin (20 atoms, 18 bands, 246 irreducible k-points): 3 s on 16 vCPUs (AMD EPYC).", "r²SCAN single point, 6 runs (spin-polarised): from 2.4 min (20 atoms, 256 k-points) to 14 min (40 atoms, 128 k-points) on 16 vCPUs (Intel Xeon), summing to 30 min.", "Together these used 9.4 vCPU-hours."]}}